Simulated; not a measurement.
{"formula": "CaIr2GaSi", "space_group": "P4/nmm", "property": "plasma frequency and Fermi velocity", "method": {"name": "r²SCAN", "program": "The DFT code and BoltzTraP2 26.3.1", "known_error": "In our tests on 28 metals, its plasma frequencies missed the measured ones by 13% in the median and were mostly too high, most of all in the magnets Fe and FeSn, at 1.7 and 2.6 times the measured."}, "notes": ["BoltzTraP2 interpolated the bands from 126 irreducible k-points. The sums over the Fermi surface are at 300 K, without spin–orbit coupling. The plasma frequency is Drude's, unscreened. All electrons are taken to have one mean free path λ, which isn't calculated. Correlations that make electrons heavier are left out."], "structure": {"origin_choice": 2, "cell": {"a": 4.126, "c": 10.124}, "sites": [["Ca", "2c", 0.25, 0.25, 0.2475], ["Ir", "2a", 0.75, 0.25, 0], ["Ir", "2c", 0.25, 0.25, 0.6447], ["Ga", "2b", 0.75, 0.25, 0.5], ["Si", "2c", 0.25, 0.25, 0.8782]], "relaxed_in": "r²SCAN", "starting_structure": "a calculated one from the Open Quantum Materials Database"}, "values": {"plasma_frequency_eV": 4.24, "rms_fermi_velocity_1e5_m_per_s": 6.45, "resistivity_times_mean_free_path_1e-16_ohm_m2": 18.0, "lowest_plasma_frequency_eV": 3.91, "highest_plasma_frequency_eV": 4.39, "resistivity_times_mean_free_path_along_best_axis_1e-16_ohm_m2": 16.4, "resistivity_times_mean_free_path_along_worst_axis_1e-16_ohm_m2": 22.5}, "ground_state": {"method": "r²SCAN", "program": "dft", "energy_above_hull_meV_per_atom": 0, "magnetic_order": "none"}, "notes_on_the_results": {"notes": ["The plasma frequency is 4.39 eV in the ab plane and 3.91 along c, with a root mean square of 4.24. On their own k-mesh, these sums have 0.29 states per eV and atom at the Fermi level.", "The resistivity times λ is 16.4 × 10⁻¹⁶ Ω m² in the ab plane and 22.5 along c, with a harmonic mean of 18.0."]}, "run_times": {"this_property": ["r²SCAN single point with band energies (10 atoms, 256 k-points, bands at 56 k-points): 19 s on 4 vCPUs (AMD EPYC).", "r²SCAN single point with band energies, 2 runs (10 atoms, 256 k-points): 10 s (bands at 126 k-points) and 13 s (bands at 320 k-points) on 16 vCPUs (AMD EPYC).", "BoltzTraP2, band interpolation and Boltzmann transport, 2 runs (10 atoms, 9 bands): 5 s (56 irreducible k-points) and 5 s (126 irreducible k-points) on 4 vCPUs (Intel Xeon).", "Together these used 8.1 vCPU-minutes."]}}